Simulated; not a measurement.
{"material": "NiSb on GaN(000-1)", "family": "contacts to nitride semiconductors", "design": {"semiconductor": "GaN", "face": "(000-1)", "contact": "NiSb"}, "name": "NiSb on GaN(000-1)", "semiconductor": "GaN", "semiconductor_face": "(000-1)", "contact": "NiSb", "contact_structure": "NiAs type", "contact_space_group": "P6_3/mmc", "spin": "none, so any magnetic order is left out", "terminating_element": null, "segregated_element": null, "method": "Periodic cells of alternating semiconductor and contact, each with two interfaces and its own orientation of the contact, which takes the strain. The learned potential PET-MAD chose each cell's endings and arrangement. Our DFT code then relaxed all but the semiconductor's middle in r²SCAN (PAW, 480 eV). A barrier joins r²SCAN's Fermi level to the bulk's HSE06 band edges through the electrostatic potential in that middle, with spin–orbit coupling in the valence edge. It is the named face's, and the interface energy is the mean of that face's and the opposite one's. The interface energy is against the bulk semiconductor and the strained contact, whose strain energy is the learned potential's, at the chemical potentials given, which are in the middle of any range that is left free, and against the pure element for any added atoms. That with no reservoir has each cell at the potentials that favour it least, of those that the two crystals allow. A relaxation has settled once its forces are under 0.12 eV/Å and the next step promises under 0.03 eV, or once they are under 0.35 eV/Å and two steps have gained under 0.03 eV.", "check_against_measurements": {"summary": "This method failed its comparison with measurements on such contacts. Against published electron barriers of 13 contacts on GaN and AlN, it was 1.16 eV off (root mean square), though studies of n-type and p-type layers differ by more than that among themselves. Within one study, the difference between two contacts was 1.00 eV off, which is worse than the 0.42 eV of predicting none. AlGaN₂, BN, most compounds and interface energies are unchecked. That comparison came before the search was made to favour stoichiometric faces, and a rerun of most of its cases was still worse than predicting none. The calculated gaps of GaN and AlN are 3.15 and 5.61 eV, against a measured 3.43 (Liu et al., MRS Proceedings) and 6.02 (Physical Review B 82, 075208, 2010). So these values are this method's, and aren't known to be a real contact's.", "properties": {}}, "notes": ["with one cell, the barrier is that of the arrangement found, and another search could give a different one", "on this polar face the barrier is rough, as the potential's slope in the semiconductor's middle is followed in a straight line to the face", "every interface is clean and at 0 K; the search lets the outer 3 to 4 Å of each crystal mix, which for a reactive metal can take up most or all of the contact, as that may be only 11 Å thick", "the search is short and can miss the lowest arrangement, and the barriers have no image lowering or band bending", "the k-mesh is shifted to leave out the zone's centre, so states at a band's very edge aren't sampled; a negative barrier means that the Fermi level lies in the band, and its size is rough", "VASP supplied the band edges' small steps from the k-mesh to the true extrema, and the spin–orbit shift", "in choosing the cells, any more or less N than a stoichiometric face has was priced at whichever end of the semiconductor's range of chemical potentials favours it least", "the search could add or remove outer atoms, so the element that meets the contact needn't be the one that usually ends this face"], "electron_barrier_eV": 1.2, "hole_barrier_eV": 1.95, "hse06_band_gap_eV": 3.15, "interface_energy_J_per_m2": 1.53, "interface_energy_with_no_reservoir_J_per_m2": 1.59, "values_are": "means over the cells", "cells_without_a_result": 0, "barrier_standard_error_eV": 0.27, "barrier_standard_error_is": "from the 0.27 eV by which such a contact's cells usually scatter", "chemical_potentials_against_the_elements_eV": {"Ga": -0.65, "N": -0.65, "Ni": -0.25, "Sb": -0.25}, "cells": [{"contact_face": "(10-11)", "contact_strains_percent": [0.2, -3.0], "area_angstrom2": 70.4, "formula": "Ga72N72Ni28Sb30", "electron_barrier_eV": 1.2, "hole_barrier_eV": 1.95, "interface_energy_J_per_m2": 1.53, "rough_electron_barrier_at_the_opposite_face_eV": 1.03, "k_mesh": [4, 2, 1], "largest_force_eV_per_angstrom": 0.084, "relaxation_settled": true, "thickest_mixed_layer_angstrom": 0.0, "contact_atoms": 58, "contact_atoms_over_3.6_angstrom_from_the_semiconductors": 40, "structure_from_the_learned_potential": {"lattice_angstrom": [[-3.188, 5.523, 0.0], [-7.971, -8.284, 0.0], [1.142, -1.103, 37.84]], "species": ["Sb", "Ni", "Ni", "Ni", "Sb", "Sb", "Ni", "Ni", "Ni", "Ni", "Ni", "Sb", "Ni", "Sb", "Sb", "Sb", "Sb", "Sb", "Ga", "Ga", "Ga", "Ga", "Ga", "Ga", "Ga", "Ga", "N", "N", "N", "N", "N", "N", "N", "N", "Ga", "Ga", "Ga", "Ga", "Ga", "Ga", "Ga", "Ga", "N", "N", "N", "N", "N", "N", "N", "N", "Ga", "Ga", "Ga", "Ga", "Ga", "Ga", "Ga", "Ga", "N", "N", "N", "N", "N", "N", "N", "N", "Ga", "Ga", "Ga", "Ga", "Ga", "Ga", "Ga", "Ga", "N", "N", "N", "N", "N", "N", "N", "N", "Ga", "Ga", "Ga", "Ga", "Ga", "Ga", "Ga", "Ga", "N", "N", "N", "N", "N", "N", "N", "N", "Ga", "Ga", "Ga", "Ga", "Ga", "Ga", "Ga", "Ga", "N", "N", "N", "N", "N", "N", "N", "N", "Ga", "Ga", "Ga", "Ga", "Ga", "Ga", "Ga", "Ga", "N", "N", "N", "N", "N", "N", "N", "N", "Ga", "Ga", "Ga", "Ga", "Ga", "Ga", "Ga", "Ga", "N", "N", "N", "N", "N", "N", "N", "N", "Ga", "Ga", "Ga", "Ga", "Ga", "Ga", "Ga", "Ga", "N", "N", "N", "N", "N", "N", "N", "N", "Ni", "Ni", "Sb", "Ni", "Sb", "Sb", "Sb", "Sb", "Sb", "Ni", "Ni", "Ni", "Ni", "Sb", "Sb", "Sb", "Ni", "Ni", "Ni", "Sb", "Sb", "Sb", "Ni", "Ni", "Ni", "Sb", "Sb", "Sb", "Ni", "Ni", "Ni", "Sb", "Sb", "Sb", "Ni", "Ni", "Ni", "Sb", "Sb", "Sb"], "cartesian_positions_angstrom": [[-3.447, -2.838, -15.978], [-3.347, -0.295, -16.136], [-6.006, -3.051, -16.191], [-8.682, -5.817, -16.127], [-0.754, -0.066, -15.906], [-6.118, -5.581, -15.926], [-7.57, -1.602, -14.779], [-4.918, 1.135, -14.742], [-10.199, -4.405, -14.705], [-3.481, -2.833, -13.448], [-0.553, -0.112, -13.331], [-5.93, -3.166, -13.498], [-6.118, -5.653, -13.333], [-3.148, -0.322, -13.388], [-8.636, -5.904, -13.29], [-6.734, 0.182, -13.204], [-4.13, 2.928, -13.168], [-9.21, -2.64, -13.1], [-6.359, -5.532, -10.848], [-0.038, -0.012, -10.803], [-3.192, -0.008, -10.677], [-4.752, -2.781, -10.774], [-9.53, -5.534, -10.669], [-6.382, -0.021, -10.622], [-8.024, -2.779, -10.628], [-4.742, 2.74, -10.594], [-3.179, -1.858, -10.065], [-1.609, 0.908, -10.055], [-6.374, -1.879, -10.092], [-7.935, -4.615, -10.062], [-4.792, -4.596, -10.071], [-4.783, 0.894, -10.035], [-9.616, -1.822, -10.043], [-3.144, 3.691, -10.036], [-9.585, -1.828, -8.096], [-1.59, 0.913, -8.084], [-4.798, -4.602, -8.103], [-7.956, -4.61, -8.091], [-3.192, -1.85, -8.079], [-3.165, 3.695, -8.073], [-6.378, -1.857, -8.093], [-4.78, 0.911, -8.056], [-4.774, 2.761, -7.475], [-7.981, -2.762, -7.483], [-6.386, -0.009, -7.483], [-4.784, -2.766, -7.47], [-9.553, -5.529, -7.467], [-3.186, -0.011, -7.464], [-7.974, -8.282, -7.452], [-6.373, -5.52, -7.456], [-7.973, -2.761, -5.512], [-6.381, -0.004, -5.509], [-4.779, 2.761, -5.503], [-6.376, -5.522, -5.5], [-4.783, -2.764, -5.502], [-3.184, -0.002, -5.497], [-9.56, -5.524, -5.502], [0.002, 0.002, -5.496], [-9.563, -1.841, -4.875], [-4.781, -4.603, -4.877], [-3.188, -1.844, -4.879], [-7.971, -4.6, -4.877], [-6.378, -1.843, -4.882], [-4.785, 0.917, -4.883], [-3.186, 3.68, -4.878], [-1.594, 0.92, -4.874], [-9.565, -1.841, -2.917], [-4.783, -4.602, -2.917], [-3.188, -1.841, -2.917], [-7.971, -4.602, -2.917], [-6.377, -1.841, -2.917], [-4.783, 0.92, -2.917], [-3.188, 3.682, -2.917], [-1.594, 0.92, -2.917], [-7.971, -2.761, -2.277], [-6.377, 0.0, -2.277], [-4.783, 2.761, -2.277], [-6.377, -5.522, -2.277], [-4.783, -2.761, -2.277], [-3.188, 0.0, -2.277], [-9.565, -5.522, -2.277], [0.0, 0.0, -2.277], [-7.971, -2.761, -0.32], [-6.377, 0.0, -0.32], [-4.783, 2.761, -0.32], [-6.377, -5.522, -0.32], [-4.783, -2.761, -0.32], [-3.188, 0.0, -0.32], [-9.565, -5.522, -0.32], [0.0, 0.0, -0.32], [-9.565, -1.841, 0.32], [-4.783, -4.602, 0.32], [-3.188, -1.841, 0.32], [-7.971, -4.602, 0.32], [-6.377, -1.841, 0.32], [-4.783, 0.92, 0.32], [-3.188, 3.682, 0.32], [-1.594, 0.92, 0.32], [-9.565, -1.841, 2.277], [-4.783, -4.602, 2.277], [-3.188, -1.841, 2.277], [-7.971, -4.602, 2.277], [-6.377, -1.841, 2.277], [-4.783, 0.92, 2.277], [-3.188, 3.682, 2.277], [-1.594, 0.92, 2.277], [-7.971, -2.761, 2.917], [-6.377, 0.0, 2.917], [-4.783, 2.761, 2.917], [-6.377, -5.522, 2.917], [-4.783, -2.761, 2.917], [-3.188, 0.0, 2.917], [-9.565, -5.522, 2.917], [0.0, 0.0, 2.917], [-7.97, -2.759, 4.865], [-6.372, -0.002, 4.864], [-4.779, 2.766, 4.864], [-6.38, -5.521, 4.863], [-4.781, -2.757, 4.869], [-3.188, 0.006, 4.866], [-9.564, -5.517, 4.868], [-0.002, 0.001, 4.867], [-9.569, -1.841, 5.503], [-4.781, -4.606, 5.487], [-3.18, -1.834, 5.512], [-7.972, -4.6, 5.517], [-6.38, -1.841, 5.512], [-4.78, 0.928, 5.516], [-3.188, 3.683, 5.524], [-1.597, 0.926, 5.517], [-4.773, -4.616, 7.422], [-9.569, -1.84, 7.445], [-1.602, 0.931, 7.461], [-3.174, -1.834, 7.456], [-4.786, 0.934, 7.462], [-7.966, -4.591, 7.467], [-3.185, 3.685, 7.472], [-6.388, -1.845, 7.466], [-4.768, -2.774, 8.031], [-6.369, -5.523, 8.084], [-6.37, 0.006, 8.084], [-0.014, 0.009, 8.102], [-7.998, -2.759, 8.119], [-3.196, 0.009, 8.12], [-9.559, -5.519, 8.133], [-4.771, 2.772, 8.152], [-4.784, -2.826, 9.951], [-6.318, -5.546, 10.024], [-6.384, -0.015, 10.036], [-7.959, -8.242, 10.032], [-3.236, 0.01, 10.057], [-9.529, -5.503, 10.073], [-8.019, -2.724, 10.098], [-4.754, 2.792, 10.112], [-6.351, -1.862, 10.533], [-4.748, -4.62, 10.699], [-7.916, -4.597, 10.691], [-3.206, -1.832, 10.669], [-1.644, 0.925, 10.704], [-3.134, 3.727, 10.725], [-9.63, -1.81, 10.772], [-4.803, 0.941, 10.742], [-6.119, -2.441, 12.303], [-4.659, -4.449, 12.731], [-7.266, -4.659, 12.772], [-6.987, -7.232, 12.803], [-3.735, -2.085, 12.739], [-1.596, 0.723, 12.833], [-2.666, 4.085, 12.838], [-5.211, 0.947, 12.89], [-7.842, -1.332, 13.498], [-3.452, 2.217, 14.096], [-8.841, -5.695, 14.33], [-3.382, -0.292, 14.354], [-6.101, -3.091, 14.601], [-10.234, -1.861, 15.539], [-4.929, 3.681, 15.646], [-7.533, 0.943, 15.605], [-4.959, 1.127, 15.946], [-2.35, 3.893, 15.972], [-7.646, -1.597, 15.986], [-5.045, -1.381, 16.161], [-7.791, -4.158, 16.179], [-2.389, 1.363, 16.242], [-6.071, -5.71, 17.293], [-0.714, -0.19, 17.351], [-3.342, -2.925, 17.368], [-7.516, -1.733, 18.535], [-10.175, -4.479, 18.552], [-4.854, 1.036, 18.544], [-7.59, -4.286, 18.791], [-2.263, 1.251, 18.836], [-4.918, -1.507, 18.785], [-5.023, -4.057, 19.014], [-7.662, -6.812, 19.058], [-2.348, -1.281, 19.08], [-9.156, -2.822, 20.235], [-3.828, 2.704, 20.25], [-6.514, -0.088, 20.217], [-7.451, -4.386, 21.416], [-2.122, 1.138, 21.423], [-4.776, -1.624, 21.386]]}, "structure_relaxed_in_r2scan": {"lattice_angstrom": [[-3.188, 5.523, 0.0], [-7.971, -8.284, 0.0], [1.125, -1.158, 37.963]], "species": ["Sb", "Ni", "Ni", "Ni", "Sb", "Sb", "Ni", "Ni", "Ni", "Ni", "Ni", "Sb", "Ni", "Sb", "Sb", "Sb", "Sb", "Sb", "Ga", "Ga", "Ga", "Ga", "Ga", "Ga", "Ga", "Ga", "N", "N", "N", "N", "N", "N", "N", "N", "Ga", "Ga", "Ga", "Ga", "Ga", "Ga", "Ga", "Ga", "N", "N", "N", "N", "N", "N", "N", "N", "Ga", "Ga", "Ga", "Ga", "Ga", "Ga", "Ga", "Ga", "N", "N", "N", "N", "N", "N", "N", "N", "Ga", "Ga", "Ga", "Ga", "Ga", "Ga", "Ga", "Ga", "N", "N", "N", "N", "N", "N", "N", "N", "Ga", "Ga", "Ga", "Ga", "Ga", "Ga", "Ga", "Ga", "N", "N", "N", "N", "N", "N", "N", "N", "Ga", "Ga", "Ga", "Ga", "Ga", "Ga", "Ga", "Ga", "N", "N", "N", "N", "N", "N", "N", "N", "Ga", "Ga", "Ga", "Ga", "Ga", "Ga", "Ga", "Ga", "N", "N", "N", "N", "N", "N", "N", "N", "Ga", "Ga", "Ga", "Ga", "Ga", "Ga", "Ga", "Ga", "N", "N", "N", "N", "N", "N", "N", "N", "Ga", "Ga", "Ga", "Ga", "Ga", "Ga", "Ga", "Ga", "N", "N", "N", "N", "N", "N", "N", "N", "Ni", "Ni", "Sb", "Ni", "Sb", "Sb", "Sb", "Sb", "Sb", "Ni", "Ni", "Ni", "Ni", "Sb", "Sb", "Sb", "Ni", "Ni", "Ni", "Sb", "Sb", "Sb", "Ni", "Ni", "Ni", "Sb", "Sb", "Sb", "Ni", "Ni", "Ni", "Sb", "Sb", "Sb", "Ni", "Ni", "Ni", "Sb", "Sb", "Sb"], "cartesian_positions_angstrom": [[-3.425, -2.815, -16.056], [-3.318, -0.27, -16.192], [-5.988, -3.028, -16.238], [-8.69, -5.78, -16.265], [-0.742, -0.021, -15.923], [-6.13, -5.539, -15.932], [-7.561, -1.581, -14.835], [-4.891, 1.128, -14.803], [-10.194, -4.395, -14.769], [-3.43, -2.824, -13.577], [-0.559, -0.089, -13.356], [-5.889, -3.104, -13.44], [-6.11, -5.63, -13.346], [-3.155, -0.307, -13.416], [-8.646, -5.863, -13.317], [-6.726, 0.188, -13.238], [-4.112, 2.925, -13.201], [-9.214, -2.626, -13.132], [-6.357, -5.539, -10.861], [-0.041, -0.023, -10.832], [-3.2, -0.009, -10.71], [-4.793, -2.78, -10.746], [-9.524, -5.543, -10.696], [-6.391, -0.009, -10.648], [-8.038, -2.786, -10.655], [-4.744, 2.734, -10.633], [-3.189, -1.863, -10.078], [-1.612, 0.896, -10.057], [-6.4, -1.862, -10.069], [-7.933, -4.618, -10.051], [-4.798, -4.598, -10.055], [-4.786, 0.894, -10.029], [-9.623, -1.828, -10.04], [-3.146, 3.681, -10.038], [-9.591, -1.828, -8.109], [-1.593, 0.91, -8.104], [-4.801, -4.601, -8.107], [-7.955, -4.61, -8.104], [-3.192, -1.848, -8.102], [-3.164, 3.693, -8.093], [-6.389, -1.848, -8.098], [-4.781, 0.912, -8.074], [-4.776, 2.764, -7.47], [-7.985, -2.761, -7.468], [-6.387, -0.002, -7.466], [-4.788, -2.759, -7.464], [-9.554, -5.532, -7.46], [-3.187, -0.011, -7.458], [-7.978, -8.284, -7.445], [-6.374, -5.521, -7.443], [-7.978, -2.762, -5.514], [-6.384, -0.002, -5.509], [-4.782, 2.762, -5.511], [-6.379, -5.523, -5.502], [-4.786, -2.762, -5.509], [-3.188, -0.004, -5.505], [-9.563, -5.526, -5.509], [-0.003, -0.0, -5.502], [-9.568, -1.842, -4.866], [-4.784, -4.601, -4.868], [-3.19, -1.845, -4.87], [-7.973, -4.601, -4.867], [-6.381, -1.843, -4.872], [-4.785, 0.918, -4.874], [-3.188, 3.678, -4.87], [-1.598, 0.918, -4.866], [-9.565, -1.841, -2.917], [-4.783, -4.602, -2.917], [-3.188, -1.841, -2.917], [-7.971, -4.602, -2.917], [-6.377, -1.841, -2.917], [-4.783, 0.92, -2.917], [-3.188, 3.682, -2.917], [-1.594, 0.92, -2.917], [-7.971, -2.761, -2.277], [-6.377, 0.0, -2.277], [-4.783, 2.761, -2.277], [-6.377, -5.522, -2.277], [-4.783, -2.761, -2.277], [-3.188, 0.0, -2.277], [-9.565, -5.522, -2.277], [0.0, 0.0, -2.277], [-7.971, -2.761, -0.32], [-6.377, 0.0, -0.32], [-4.783, 2.761, -0.32], [-6.377, -5.522, -0.32], [-4.783, -2.761, -0.32], [-3.188, 0.0, -0.32], [-9.565, -5.522, -0.32], [0.0, 0.0, -0.32], [-9.565, -1.841, 0.32], [-4.783, -4.602, 0.32], [-3.188, -1.841, 0.32], [-7.971, -4.602, 0.32], [-6.377, -1.841, 0.32], [-4.783, 0.92, 0.32], [-3.188, 3.682, 0.32], [-1.594, 0.92, 0.32], [-9.565, -1.841, 2.277], [-4.783, -4.602, 2.277], [-3.188, -1.841, 2.277], [-7.971, -4.602, 2.277], [-6.377, -1.841, 2.277], [-4.783, 0.92, 2.277], [-3.188, 3.682, 2.277], [-1.594, 0.92, 2.277], [-7.971, -2.761, 2.917], [-6.377, 0.0, 2.917], [-4.783, 2.761, 2.917], [-6.377, -5.522, 2.917], [-4.783, -2.761, 2.917], [-3.188, 0.0, 2.917], [-9.565, -5.522, 2.917], [0.0, 0.0, 2.917], [-7.976, -2.758, 4.871], [-6.378, -0.0, 4.871], [-4.785, 2.766, 4.871], [-6.385, -5.52, 4.868], [-4.787, -2.755, 4.876], [-3.195, 0.007, 4.872], [-9.57, -5.517, 4.874], [-0.009, 0.002, 4.873], [-9.576, -1.839, 5.493], [-4.786, -4.603, 5.481], [-3.185, -1.832, 5.507], [-7.978, -4.599, 5.506], [-6.385, -1.838, 5.506], [-4.786, 0.93, 5.512], [-3.193, 3.684, 5.518], [-1.604, 0.927, 5.51], [-4.779, -4.606, 7.428], [-9.579, -1.833, 7.445], [-1.614, 0.932, 7.464], [-3.182, -1.829, 7.464], [-4.795, 0.94, 7.472], [-7.975, -4.588, 7.466], [-3.196, 3.689, 7.478], [-6.395, -1.836, 7.473], [-4.776, -2.765, 8.027], [-6.375, -5.515, 8.064], [-6.379, 0.014, 8.08], [-0.022, 0.016, 8.086], [-8.005, -2.753, 8.095], [-3.206, 0.013, 8.117], [-9.568, -5.516, 8.113], [-4.782, 2.779, 8.146], [-4.804, -2.806, 9.963], [-6.335, -5.539, 10.022], [-6.403, -0.006, 10.052], [-7.97, -8.239, 10.032], [-3.251, 0.009, 10.072], [-9.548, -5.504, 10.066], [-8.036, -2.716, 10.086], [-4.771, 2.798, 10.129], [-6.38, -1.854, 10.512], [-4.774, -4.604, 10.676], [-7.934, -4.596, 10.653], [-3.226, -1.831, 10.681], [-1.652, 0.926, 10.699], [-3.146, 3.734, 10.708], [-9.64, -1.802, 10.733], [-4.818, 0.948, 10.736], [-6.164, -2.42, 12.315], [-4.744, -4.449, 12.693], [-7.348, -4.586, 12.761], [-6.997, -7.184, 12.781], [-3.767, -2.083, 12.783], [-1.586, 0.742, 12.844], [-2.641, 4.09, 12.846], [-5.206, 0.93, 12.916], [-7.848, -1.309, 13.522], [-3.394, 2.193, 14.085], [-8.728, -5.8, 14.45], [-3.3, -0.318, 14.44], [-6.032, -3.114, 14.611], [-10.186, -1.906, 15.56], [-4.875, 3.648, 15.682], [-7.493, 0.926, 15.654], [-4.928, 1.118, 15.953], [-2.314, 3.853, 15.994], [-7.593, -1.634, 16.013], [-5.007, -1.406, 16.212], [-7.722, -4.196, 16.208], [-2.36, 1.34, 16.27], [-6.014, -5.739, 17.33], [-0.683, -0.213, 17.385], [-3.312, -2.952, 17.436], [-7.495, -1.757, 18.582], [-10.148, -4.493, 18.593], [-4.822, 1.01, 18.563], [-7.57, -4.312, 18.842], [-2.238, 1.226, 18.875], [-4.892, -1.526, 18.838], [-5.004, -4.088, 19.068], [-7.626, -6.851, 19.08], [-2.314, -1.306, 19.133], [-9.131, -2.84, 20.322], [-3.801, 2.69, 20.3], [-6.516, -0.128, 20.286], [-7.441, -4.408, 21.476], [-2.128, 1.113, 21.476], [-4.772, -1.66, 21.449]]}}], "notes_on_the_results": {"notes": ["the search could add or remove atoms at the chemical potentials given, as if from a reservoir, and the interface energy includes what that gained; had the two crystals been their only source, with pure elements left over, the same cells would give 1.59 J/m², or less if those elements reacted in turn"]}, "run_times": ["structure search with the learned potential PET-MAD, 2 runs (105 to 202 atoms): 518 to 772 s each on 16 vCPUs (AMD EPYC).", "r²SCAN relaxation in our DFT code (202 atoms): 585 s on 16 vCPUs (Intel Xeon).", "r²SCAN single point in our DFT code (202 atoms): 1,979 s on 16 vCPUs (Intel Xeon)."]}